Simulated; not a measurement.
{"title": "Selective deposition: the packing of a layer of hexyne [3-hexyne] on bare C54-TiSi₂(001)", "series": [{"series": "Selective deposition: a layer of hexyne [3-hexyne] on each surface", "what_changes": "the surface"}, {"series": "Selective deposition: a layer of each inhibitor on bare C54-TiSi₂(001)", "what_changes": "the inhibitor"}], "layer": "a layer of C₆H₉ and H from hexyne, held by C–Si and C–Ti bonds", "equation": "hexyne → C₆H₉* + H*", "notation": "A star marks what is bound to the surface. The bonds to the face that are named or listed are only those of each molecule's largest fragment.", "method": {"slab": "The slab was cut from the bulk crystal, with 4 atomic layers. The lowest 2 are held at the bulk's places. For this record DFT relaxed all but the 48 held atoms of the slab's 96 (Ti₃₂Si₆₄), in a periodic cell of 12.55 by 12.62 Å at 98° (1.57 nm²) that is 25 Å high.", "dft": "Plane-wave PAW DFT, with a cutoff of 510 eV (around which the plane waves fade out), a 2×2 mesh of k-points shifted from Γ by 0.5 and 0.5 of a step, Gaussian smearing of 0.2 eV and a dipole correction. Each gas is one molecule in a box, at the same cutoff. Structures were converged on r²SCAN+rVV10's own forces, nearly always to 0.04 eV/Å, and to 0.1 unless a doubt says otherwise, by our optimiser, in which a learned potential only chooses the next point. Each energy is then a single point with a search for lower electronic states, magnetic ones included. The values in optB88-vdW, rev-vdW-DF2 and RPBE are such single points on r²SCAN+rVV10's structures, and not those methods' own minima or saddles. RPBE has no dispersion term, so can put a state that dispersion binds, as it does a large adsorbed molecule, far too high.", "form": "Its form is the product of a first reaction on the clean face: scission of one of its C–H bonds. Our rule on r²SCAN+rVV10's rates picked it as the likeliest to last, of the forms that were calculated.", "search": "Molecules were added one at a time, from 405 starts in all, which the potential PET-MAD (PET-MAD-S 1.6, learned from r²SCAN without spin), with D3(BJ) added, relaxed and ranked. In that search each took the lowest site that was left, and the earlier ones kept theirs, though DFT may have preferred other sites at each coverage. The best were also annealed from 450 K with a second learned potential. At each listed coverage DFT took a few steps from the best few of each search, and relaxed the lowest. A lower packing may exist."}, "known_errors": ["This method's transition states missed our check against measurements: r²SCAN+rVV10 put 18 of 19, mostly of small molecules on silicon and metals, lower against the gas than experiments do, and was off by 0.38 eV on average (76% of their mean size, or 3.7 decades in a rate at 250 °C), and rev-vdW-DF2 by 0.30 eV (59%). A second check judged r²SCAN+rVV10's mean errors by pass marks that we fixed beforehand. Its measurements are mostly of small molecules, and its desorptions mostly of weakly bound ones, near 200 K. The 55 free-energy barriers to desorption from metals were 22% off, mostly too high, which passes, but is no better than guessing one value for all (rev-vdW-DF2 was 30% off, mostly too low, and misses). Without Au and Ag r²SCAN+rVV10's error is 32%, which would miss. The 31 on bare oxides and graphite were 18% off, which passes (rev-vdW-DF2 was 29% off, and misses). The 20 prefactors of desorption were 1.5 decades off, mostly too high, which only just passes, but is no better than guessing one value for all. The 16 free-energy barriers to a first reaction on metals were 26% off, mostly too low, which misses (rev-vdW-DF2 was 26% off, mostly too low, and misses). The 14 free-energy barriers to a layer's decomposition on metals were 51% off, mostly too high, which misses, and is no better than guessing one value for all (rev-vdW-DF2 was 50% off, and misses). The worst was four times too high, in a perfect layer that left its fragments no free site, and 3 more layers gave no value. The 10 chances that a precursor reacts at a collision were 4.2 decades off, too high in 8, which misses, and is no better than guessing one value for all (rev-vdW-DF2 was 4.0 decades off, too high in 8, and misses). About half of those references are our estimates from the dose that saturates a face, whereas the calculation is for its best site. The 12 chances that H₂ or CH₄ reacts at a collision with a metal were 1.6 decades off, too high in 12, which passes (rev-vdW-DF2 was 1.0 decades off, too high in 10, and passes). The 43 full layers' densities were 27% off, which misses. On metals the outcome was right for 42 of 43 molecules that react on heating, and 18 of 27 that leave whole, which misses. Another 5 of its slowest cases hadn't ended. No rate was checked for a precursor of Mo, Ru or Hf, on a native oxide, or for any precursor on a layer.", "Of 30 random early layers that were searched again, twice as hard and from another seed, 28 (nine on conductors) were compared in r²SCAN+rVV10, as the other two had since been given another form. The full layer's count changed in 10 (36%), by one molecule in seven and by two in three, so its density is rough. At the same coverage the mean energy of adding moved by 0.05 eV on average (4% of its mean size), either way. The first molecule's moved by over 0.1 eV in five, and by 0.69 eV (32%) at most.", "This four-layer slab takes a slight (2×1) distortion, which is calculated and not a measured one.", "Every molecule takes one form, that of the first on the clean face, and counts only if it lies about as close to the face as that. Later reactions, such as further bonds to the face or cross-links, are left out, as are the barriers to adding each molecule. The cell holds a whole number of molecules, so the density comes in steps of 0.64 per nm². A real layer has disorder and gaps that so small a cell can't show.", "Energies are electronic ones, extrapolated to no smearing, with no zero-point, thermal or entropy terms and no spin–orbit coupling. They hold for this slab and coverage, and the slab's size wasn't varied for this case.", "These are calculated steps on ideal slabs, and no forecast of whether or where a film grows, even where the methods agree. A rule that we built on such steps called 22 of 50 published cases of selective deposition rightly (44%), where always saying “no selectivity” gets 25.", "The TiSi₂(001) slab isn't in its lowest form. The values here count from the slab as it was prepared, unless they say otherwise. We didn't test whether a state has taken a lower form."], "coverages": {"about": "An energy of adding is the equation's, for each molecule that was added since the row before, and is negative where that is favourable. Heights are those of each molecule's top atom above the clean face's four highest heavy atoms. The hidden share and the widest opening (a circle's diameter) are of the molecules' van der Waals spheres, seen from straight above. The spacing is the mean distance to the nearest molecule's foot. Charges are Bader's, for each molecule's largest fragment. All but the energies are r²SCAN+rVV10's.", "in_order": [{"molecules": 0, "per_nm2": 0.0, "dipole_e_Å": 0.05, "work_function_eV": 3.83}, {"molecules": 1, "per_nm2": 0.6, "energy_of_adding_eV": {"r²SCAN+rVV10": -2.65, "rev-vdW-DF2": -2.52, "optB88-vdW": -2.46, "RPBE": -0.84}, "bonds_to_the_face": {"C–Ti": {"for_each_molecule": 4.0, "mean_Å": 2.38}, "C–Si": {"for_each_molecule": 2.0, "mean_Å": 1.88}}, "heights_Å": [4.3], "spacing_Å": 12.5, "hidden_share": 0.24, "widest_opening_Å": 8.4, "charge_e": -2.04, "dipole_e_Å": 0.27, "work_function_eV": 3.57}, {"molecules": 2, "per_nm2": 1.3, "bonds_to_the_face": {"C–Ti": {"for_each_molecule": 4.0, "mean_Å": 2.4}, "C–Si": {"for_each_molecule": 2.0, "mean_Å": 1.87}}, "heights_Å": [4.3, 4.3], "spacing_Å": 6.4, "hidden_share": 0.48, "widest_opening_Å": 5.3, "charge_e": -2.04, "dipole_e_Å": 0.43, "work_function_eV": 3.38}, {"molecules": 3, "per_nm2": 1.9, "bonds_to_the_face": {"C–Ti": {"for_each_molecule": 4.0, "mean_Å": 2.42}, "C–Si": {"for_each_molecule": 2.0, "mean_Å": 1.88}}, "heights_Å": [4.3, 4.3, 4.4], "spacing_Å": 5.3, "hidden_share": 0.7, "widest_opening_Å": 3.3, "charge_e": -2.02, "dipole_e_Å": 0.57, "work_function_eV": 3.22}, {"molecules": 4, "per_nm2": 2.6, "is": "the full layer", "bonds_to_the_face": {"C–Ti": {"for_each_molecule": 3.8, "mean_Å": 2.41}, "C–Si": {"for_each_molecule": 2.5, "mean_Å": 1.98}}, "heights_Å": [4.3, 4.3, 4.4, 4.4], "spacing_Å": 4.8, "hidden_share": 0.89, "widest_opening_Å": 1.8, "charge_e": -2.02, "dipole_e_Å": 0.68, "work_function_eV": 3.11}, {"molecules": 5, "per_nm2": 3.2, "is": "one more than the full layer", "bonds_to_the_face": {"C–Ti": {"for_each_molecule": 3.4, "mean_Å": 2.4}, "C–Si": {"for_each_molecule": 2.2, "mean_Å": 1.93}}, "heights_Å": [4.2, 4.2, 4.5, 4.5, 4.9], "spacing_Å": 4.3, "hidden_share": 0.93, "widest_opening_Å": 1.1, "charge_e": -1.94, "dipole_e_Å": 0.62, "work_function_eV": 3.19}]}, "full_layer": {"criterion": "By our own criterion the layer is full once further molecules would each gain over 1.9 eV less than the first, on average. That is, roughly and within bounds of our own, how much more weakly a molecule could bind and still be taken up and stay at 200 °C.", "molecules": 4, "per_nm2": 2.6, "count_by_each_method_among_the_listed_coverages": {"r²SCAN+rVV10": 4, "rev-vdW-DF2": 4, "optB88-vdW": 4, "RPBE": 4}}, "values": [{"quantity": "the energy of adding the first molecule", "eV": {"r²SCAN+rVV10": -2.65, "rev-vdW-DF2": -2.52, "optB88-vdW": -2.46, "RPBE": -0.84}, "agreement": "The slab's 3 methods with dispersion agree on the sign, and span 0.19 eV, or 7% of r²SCAN+rVV10's value. RPBE, without dispersion, has the same sign as r²SCAN+rVV10."}, {"quantity": "the mean energy of adding a molecule, up to the full layer", "eV": {"r²SCAN+rVV10": -2.38, "rev-vdW-DF2": -2.25, "optB88-vdW": -2.23, "RPBE": -0.35}, "agreement": "The slab's 3 methods with dispersion agree on the sign, and span 0.15 eV, or 6% of r²SCAN+rVV10's value. RPBE, without dispersion, has the same sign as r²SCAN+rVV10."}], "notes": ["On a 3×3 mesh of k-points, r²SCAN+rVV10 moves the first molecule's energy by -0.02 eV (1%).", "On a 3×3 mesh of k-points, r²SCAN+rVV10 moves the full layer's mean energy by -0.01 eV (0%)."], "structure": {"about": "The full layer as r²SCAN+rVV10 relaxed it, in Å, without the hydrogens on carbon. The vacuum lies along +z.", "cell_in_the_plane": [[12.55, 0.0], [-1.76, 12.49]], "molecules": ["C 2.80 10.84 15.81; C 1.74 10.98 14.75; C 1.44 9.96 13.87; C 2.07 8.63 13.75; C 1.96 7.57 14.82; C 0.84 7.79 15.83; H 6.98 9.85 13.57", "C 5.77 3.87 15.90; C 5.25 2.96 14.83; C 6.02 2.32 13.89; C 7.46 2.34 13.76; C 8.40 1.80 14.80; C 7.77 1.10 15.99; H 3.06 4.03 13.68", "C -2.80 10.98 15.81; C -1.75 10.83 14.75; C -1.44 11.84 13.86; C -2.01 13.18 13.75; C -1.90 14.23 14.82; C -0.79 13.98 15.84; H 4.94 0.09 13.67", "C 6.31 8.35 15.92; C 6.03 7.47 14.74; C 6.96 6.90 13.88; C 8.39 7.08 13.85; C 9.19 7.09 15.15; C 9.67 5.68 15.51; H 5.64 11.98 13.54"], "atoms_of_the_face_that_they_are_bonded_to": "Ti 0.38 2.27 12.36; Ti 2.23 11.63 12.44; Ti 9.61 5.57 12.41; Ti 5.97 8.58 12.46; Ti 4.66 3.80 12.50; Ti 8.42 0.78 12.44; Ti 1.41 7.04 12.39; Ti 10.42 10.21 12.40; Si 4.94 11.13 12.37; Si 8.95 8.15 12.42; Si 8.04 3.50 12.44; Si 11.03 0.26 12.42; Si 0.40 9.59 12.37; Si -0.35 12.23 12.36; Si 6.32 5.85 12.45; Si 3.40 9.01 12.47; Si 2.15 4.48 12.41; Si 5.39 1.21 12.50; Si 7.75 10.64 12.42"}, "run_times": ["search for a layer's packing with the learned potential PET-MAD and D3(BJ), 6 runs (112 to 192 atoms): 171 to 626 s each on 32 vCPUs (AMD EPYC, Intel Xeon).", "r²SCAN+rVV10 relaxation, with the learned potential PET-MAD choosing the steps, 3 runs (96 to 144 atoms): 38 to 153 s each on 16 vCPUs (AMD EPYC).", "r²SCAN+rVV10 single point, with a search for lower electronic states, 11 runs (96 to 176 atoms): 461 to 3,883 s each on 16 vCPUs (AMD EPYC, Intel Xeon).", "anneals by molecular dynamics, and relaxations with a learned potential, and not DFT, 5 runs (112 to 176 atoms): 133 to 197 s each on one shared H100.", "r²SCAN+rVV10 start of a relaxation, with the learned potential PET-MAD choosing the steps, 25 runs (112 to 176 atoms): 82 to 698 s each on 16 vCPUs (AMD EPYC, Intel Xeon).", "r²SCAN+rVV10 relaxation of a molecule in the DFT code, with the learned potential PET-MAD choosing the steps (16 atoms): 45 s on 8 vCPUs (AMD EPYC).", "r²SCAN+rVV10 single point of a molecule in the DFT code, with a search for lower electronic states (16 atoms): 49 s on 8 vCPUs (AMD EPYC).", "search for a layer's weakest molecule with the learned potential PET-MAD and D3(BJ) (160 atoms): 48 s on 16 vCPUs (AMD EPYC).", "rev-vdW-DF2 single point, with a search for lower electronic states, 7 runs (96 to 176 atoms): 307 to 873 s each on 16 vCPUs (AMD EPYC, Intel Xeon).", "optB88-vdW single point, with a search for lower electronic states, 7 runs (96 to 176 atoms): 191 to 817 s each on 16 vCPUs (AMD EPYC, Intel Xeon).", "RPBE single point, with a search for lower electronic states, 7 runs (96 to 176 atoms): 211 to 1,269 s each on 16 vCPUs (AMD EPYC, Intel Xeon).", "rev-vdW-DF2 single point of a molecule in the DFT code, with a search for lower electronic states (16 atoms): 28 s on 8 vCPUs (AMD EPYC).", "optB88-vdW single point of a molecule in the DFT code, with a search for lower electronic states (16 atoms): 27 s on 8 vCPUs (AMD EPYC).", "RPBE single point of a molecule in the DFT code, with a search for lower electronic states (16 atoms): 15 s on 8 vCPUs (AMD EPYC)."]}